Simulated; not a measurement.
{"formula": "Ba12RhPt5", "space_group": "C2/m", "property": "electric field gradients and quadrupole couplings", "method": {"name": "r²SCAN+rVV10", "program": "dft", "known_error": "These runs use's own PAW data, which differ from the ground state's."}, "notes": ["The gradients are for atoms at rest. Vzz is the tensor's principal value of largest size. A coupling is the size of eQVzz/h, for the isotope's tabulated quadrupole moment Q (Stone, IAEA, INDC(NDS)-0833, 2021). A site's number counts its element's sites in the structure's order.", "Spin–orbit coupling is left out, which can move the gradients at and beside Pt. In our tests it moved some heavy elements' by next to nothing, and Bi's in Bi₂Se₃ by over half."], "caution": "Some of these results are doubtful; see the notes after them.", "values": {"sites": {"Ba1": {"Vzz_1e21_V_per_m2": 0.99, "asymmetry": 0.07, "isotope": "137Ba", "quadrupole_coupling_size_MHz": 5.63, "highest_NQR_line_MHz": 2.82}, "Ba2": {"Vzz_1e21_V_per_m2": 2.25, "asymmetry": 0.11, "isotope": "137Ba", "quadrupole_coupling_size_MHz": 12.8, "highest_NQR_line_MHz": 6.42}, "Ba3": {"Vzz_1e21_V_per_m2": 0.69, "asymmetry": 0.09, "isotope": "137Ba", "quadrupole_coupling_size_MHz": 3.91, "highest_NQR_line_MHz": 1.96}, "Ba4": {"Vzz_1e21_V_per_m2": 2.22, "asymmetry": 0.1, "isotope": "137Ba", "quadrupole_coupling_size_MHz": 12.7, "highest_NQR_line_MHz": 6.34}, "Rh": {"Vzz_1e21_V_per_m2": -0.83, "asymmetry": 0.07}, "Pt1": {"Vzz_1e21_V_per_m2": -2.23, "asymmetry": 0.15, "Vzz_axis": "at 57° to its shortest bond (to Ba)"}, "Pt2": {"Vzz_1e21_V_per_m2": -3.98, "asymmetry": 0.05, "Vzz_axis": "at 58° to its shortest bond (to Ba)"}, "Pt3": {"Vzz_1e21_V_per_m2": -2.16, "asymmetry": 0.0, "Vzz_axis": "at 57° to its shortest bond (to Ba)"}}}, "structure": {"cell": {"a": 7.859, "b": 13.6, "c": 14.999, "beta": 100.25}, "sites": [["Ba", "4i", 0.1283, 0, 0.3872], ["Ba", "4i", 0.288, 0, 0.8885], ["Ba", "8j", 0.1282, 0.3334, 0.3861], ["Ba", "8j", 0.2012, 0.163, 0.1115], ["Rh", "2a", 0, 0, 0], ["Pt", "2d", 0, 0.5, 0.5], ["Pt", "4g", 0, 0.3333, 0], ["Pt", "4h", 0, 0.1672, 0.5]], "relaxed_in": "r²SCAN+rVV10", "starting_structure": "a calculated one from the Alexandria database"}, "ground_state": {"method": "r²SCAN+rVV10", "program": "dft", "energy_above_hull_meV_per_atom": 1, "magnetic_order": "none"}, "notes_on_the_results": {"notes": ["At Pt1, a coarser mesh of k-points changes the gradient by 9%.", "At Pt3, a coarser mesh of k-points changes the gradient by 7%.", "By Löwdin's projections in the DFT code, Pt1's d orbitals hold 9.20 electrons, and dxy + dx²−y² − (dxz + dyz)/2 − dz² is −0.01, with z along the axis of Vzz; Pt2's d orbitals hold 9.22 electrons, and dxy + dx²−y² − (dxz + dyz)/2 − dz² is −0.01, with z along the axis of Vzz; Pt3's d orbitals hold 9.20 electrons, and dxy + dx²−y² − (dxz + dyz)/2 − dz² is −0.01, with z along the axis of Vzz. These counts move charge from anions to cations, so they compare only between sites with like neighbours, and to about 0.03 electron. A positive imbalance makes Vzz more positive, but uneven p orbitals, which aren't counted, often outweigh it.", "The gradient at Pt1, Pt2 and Pt3 is what is left of large parts that cancel.", "At Ba1, Ba2, Ba3, Ba4 and Rh, a coarser mesh of k-points may change the gradient by up to a quarter, or by 0.04 × 10²¹ V/m² where it is small.", "We haven't compared a gradient at Pt1, Pt2 and Pt3 with measurement, so the known error doesn't cover it."]}, "run_times": {"this_property": ["r²SCAN+rVV10 single point with electric field gradients (18 atoms, 256 k-points): 1.9 min on 16 vCPUs (Intel Xeon).", "r²SCAN+rVV10 single point with electric field gradients on a coarser k-mesh as a check (18 atoms, 135 k-points): 5.3 min on 4 vCPUs (Intel Xeon).", "r²SCAN+rVV10 single point (18 atoms, 135 k-points): 50 s on 16 vCPUs (AMD EPYC).", "Together these used 65 vCPU-minutes."]}}